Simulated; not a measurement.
{"formula": "Mn3Co4Ga", "space_group": "I4/mmm", "property": "surface energy and work function", "of": {"face": "(1 1 0)", "terminations": ["4 Co, with Mn3Ga at 1.42 Å beneath it as cut", "Mn3Ga, with 4 Co at 1.42 Å beneath it as cut"]}, "method": {"name": "r²SCAN on a slab", "program": "dft", "known_error": "In our r²SCAN tests on four faces of Fe and Ni, work functions were 0.25 to 1.0 eV too low, and Fe's mean surface energy matched measurement; other magnets' are untested."}, "notes": ["The slab was started in the crystal's magnetic order, and no other was tried at the face.", "The surface stress is rough: in our test on one face of a metal, it went from 0.8 to 1.9 N/m with the mesh and the thickness.", "The moments are sizes, for each element's outermost atoms, however deep those lie. Each is within a sphere whose radius is about 0.4 of its atom's shortest bond, so a change in that bond at the face changes the value by that alone.", "The slab's two sides differ, so its energy and stress are their means, and any pair of numbers is in the order of the terminations.", "The slab is bare and stoichiometric. A learned potential (PET-OMat) chose its cut and starting positions, from which r²SCAN relaxed it, with its middle held. A reconstruction may have been missed, and no other thickness was tried.", "The remaining notes are on the crystal's structure and ground state.", "r²SCAN puts the magnetic metals Cr, Fe and Co too low in energy beside many of their compounds, so one that has been made can seem unstable, most of all where that element is among its competing phases.", "r²SCAN can give a metal moments that are too large, or that the real one lacks, and can choose the wrong order.", "r²SCAN's large moments on Mn made several metals' volumes over 5% too large in our tests."], "structure": {"cell": {"a": 4.003, "c": 11.417}, "sites": [["Mn", "2a", 0, 0, 0], ["Mn", "4e", 0, 0, 0.2513], ["Co", "8g", 0, 0.5, 0.1286], ["Ga", "2b", 0, 0, 0.5]], "relaxed_in": "r²SCAN", "starting_structure": "a calculated one from the Alexandria database", "slab": {"atoms": 32, "thickness_A": 11.3, "surface_cell": {"a": 5.66, "b": 6.37, "gamma": 116.4}}}, "values": {"mean_surface_energy_J_per_m2": 2.08, "work_function_eV": [4.0, 3.84], "mean_tensile_surface_stress_averaged_over_directions_N_per_m": 1.3, "outer_atoms_move_out_from_slab_middle_A": [{"Co": 0.09}, {"Mn": 0.05, "Ga": -0.07}], "moment_within_spheres_of_topmost_atoms_μB": [{"Co": 2.05, "Mn": 3.11}, {"Co": 1.27, "Mn": 3.74}], "their_moment_within_spheres_in_the_crystal_μB": [{"Co": 1.0, "Mn": 2.93}, {"Co": 1.0, "Mn": 2.93}]}, "ground_state": {"method": "r²SCAN", "program": "dft", "energy_above_hull_meV_per_atom": 46, "magnetic_order": "ferromagnetic"}, "notes_on_the_results": {"notes": ["The cut breaks 37.1 Mn–Co (2.43 to 2.48 Å), 12.4 Co–Co (2.83 Å), 12.4 Co–Ga (2.48 Å), 6.2 Mn–Ga (2.83 Å) and 6.2 Mn–Mn (2.83 Å) bonds per nm², for the two new faces together."]}, "run_times": {"this_property": ["The learned potential PET-OMat, first guess at the structure, which DFT may not use (8 atoms): 8 s on 4 vCPUs (Intel Xeon).", "The learned potential PET-OMat, screening and relaxations of candidate slabs, 3 runs (at most 96 atoms): from 26 s (1 face) to 2.1 min (14 faces) on 16 vCPUs, summing to 3.0 min.", "r²SCAN relaxation in a fixed cell (16 atoms, 81 k-points, spin-polarised, cell with vacuum, 7 steps): 97 s on 4 vCPUs (Intel Xeon 6975P-C).", "r²SCAN relaxation in a fixed cell (32 atoms, 49 k-points, spin-polarised, cell with vacuum, 5 steps): 63 s on 16 vCPUs (AMD EPYC).", "r²SCAN single point, 3 runs (spin-polarised): from 67 s (8 atoms, 2,352 k-points) to 2.1 min (8 atoms, 2,300 k-points) on 4 vCPUs, summing to 4.5 min.", "r²SCAN single point (32 atoms, 100 k-points, spin-polarised, cell with vacuum): 95 s on 16 vCPUs (AMD EPYC).", "r²SCAN relaxation in a fixed cell, 3 runs (spin-polarised, cell with vacuum): from 2.5 min (24 atoms, 81 k-points, 7 steps) to 15 min (48 atoms, 30 k-points, 9 steps) on 16 vCPUs (AMD EPYC), summing to 20 min.", "r²SCAN single point, 6 runs (spin-polarised): from 53 s (8 atoms, 3,528 k-points) to 7.7 min (48 atoms, 63 k-points, cell with vacuum) on 16 vCPUs (AMD EPYC), summing to 17 min.", "Together these used 12 vCPU-hours.", "These runs were for 5 cuts of its faces together."]}}